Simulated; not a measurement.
{"formula": "Ta2Te2Se", "space_group": "C2/m", "property": "one free layer's structure and bands, and the energy to peel it off the crystal", "method": {"name": "r²SCAN+rVV10", "program": "dft", "known_error": "Layers with moments or a Hubbard U are all but untested against measurement, and in our tests of r²SCAN+rVV10 on others its exfoliation energies lay within the wide scatter of measurements for three crystals and 35% under the one measurement for a fourth, and of gapless layers only graphene has been compared, whose work function it put 0.3 eV too low."}, "notes": ["The layer's values leave out spin–orbit coupling.", "r²SCAN can give a metal moments that the real one lacks, so the layer's may be false, and so may the bands that it has with them.", "The shortest contact between the crystal's layers is Te–Se.", "The layer was relaxed with about 14 Å of vacuum between its images, keeping its symmetry, and wasn't tested for distortions or unstable vibrations. Its cell is converged to about 0.3% by its stress, with any steps made between relaxations in fixed cells.", "The space group and the ground state are the bulk crystal's, as are the sizes of the errors in the later notes, though their warnings about the method hold for the layer too."], "caution": "Some of these results are doubtful; see the notes after them.", "values": {"exfoliation_energy_meV_per_Å2": 24.2, "exfoliation_energy_meV_per_atom": 86, "layer_band_gap_eV": 0.0, "layer_states_at_fermi_level_per_eV_per_atom": 0.24, "layer_band_overlap_eV": 0.1, "layer_work_function_eV": 4.86, "layer_magnetic_order": "ferrimagnetic", "layer_net_moment_μB_per_formula_unit": 0.04, "layer_thickness_between_outermost_nuclei_Å": 4.37, "layer_strain_when_freed_percent": {"least": 0.0, "greatest": 0.2}, "layer_spacing_in_the_crystal_Å": 6.99, "shortest_contact_between_layers_Å": 3.76}, "structure": {"free_layer": {"layer_group_in_its_standard_setting": "c2/m11", "cell": {"a": 3.475, "b": 10.407, "gamma": 99.61}, "columns": ["element", "x", "y", "height_Å", "moment_within_its_sphere_μB"], "atoms": [["Ta", 0.3055, 0.611, -0.519, 0.11], ["Ta", 0.9271, 0.8542, -0.144, -0.11], ["Ta", 0.0729, 0.1458, 0.144, -0.11], ["Ta", 0.6945, 0.389, 0.519, 0.11], ["Te", 0.5085, 0.017, -1.733, 0.0], ["Te", 0.1767, 0.3534, -1.633, 0.01], ["Te", 0.8233, 0.6466, 1.633, 0.01], ["Te", 0.4915, 0.983, 1.733, 0.0], ["Se", 0.8502, 0.7005, -2.187, 0.01], ["Se", 0.1498, 0.2995, 2.187, 0.01]], "relaxed_in": "r²SCAN+rVV10"}, "bulk_crystal": {"cell": {"a": 14.024, "b": 3.475, "c": 11.995, "beta": 121.65}, "sites": [["Ta", "4i", 0.0824, 0, 0.1449], ["Ta", "4i", 0.2702, 0, 0.6142], ["Te", "4i", 0.0652, 0, 0.3649], ["Te", "4i", 0.3906, 0, 0.0284], ["Se", "4i", 0.299, 0, 0.285]], "relaxed_in": "r²SCAN+rVV10", "starting_structure": "a calculated one, made by putting other elements into a structure from the Materials Project or the Crystallography Open Database and relaxing it with the learned potential PET-OMat"}}, "ground_state": {"method": "r²SCAN+rVV10", "program": "dft", "energy_above_hull_meV_per_atom": 12, "magnetic_order": "none"}, "notes_on_the_results": {"notes": ["The layer's bands overlap only slightly, and the method makes gaps too narrow, so the real layer may have one.", "Unlike the crystal, the free layer has moments, from a start with parallel spins, which alone was tried.", "The remaining notes are on the crystal's structure and ground state.", "The crystal lies 12 meV per atom above another structure of this formula, one from OQMD in space group C2/m too but with its atoms arranged differently."]}, "run_times": {"this_property": ["r²SCAN+rVV10 single point, 12 runs (10 atoms): from 13 s (96 k-points, cell with vacuum) to 75 s (96 k-points, spin-polarised, cell with vacuum) on 16 vCPUs, summing to 8.1 min.", "r²SCAN+rVV10 relaxation in a fixed cell, 4 runs (10 atoms, 96 k-points, spin-polarised, cell with vacuum): from 25 s (4 steps) to 47 s (5 steps) on 16 vCPUs (AMD EPYC), summing to 2.7 min.", "r²SCAN+rVV10 single point with band energies, 3 runs (10 atoms, 96 k-points, spin-polarised, cell with vacuum): from 33 s (bands at 15 k-points) to 60 s (bands at 96 k-points) on 16 vCPUs (AMD EPYC), summing to 2.4 min.", "Together these used 3.5 vCPU-hours."]}}